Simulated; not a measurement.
{"formula": "K2LiCdF6", "space_group": "Fm-3m", "property": "optical response and colour of a metal", "method": {"name": "r²SCAN", "program": "dft", "known_error": "In our tests on 21 metals, its reflectance near 633 nm missed the measured one by 4 percentage points in the median, but by 19 to 28 in copper, TiN and AuAl₂, and in an earlier test by 38 in VN."}, "notes": ["The spectrum is that of independent particles, without local fields or spin–orbit coupling. The free electrons' damping isn't calculated, but taken as 0.1 eV. The transitions between bands are smeared by 0.1 eV, and their lifetimes, which would smooth peaks and dips, are left out.", "A reflectance is a flat surface's at normal incidence, and the colour is that of its mirror reflection in daylight. They and ε are means over polarisations. The film is free-standing and has that mean ε, and the sunlight is AM1.5G. The sphere is far smaller than the wavelength, and a value for a range is a mean over photon energy. The dip is the lowest clear local minimum from 390 to 750 nm, and its place is only rough.", "These are the figures of the magnetic order that is given, and can change much with that order. The plasma energy and colour can be far off if the moments are false.", "The lowest plasmon is taken as the first energy at which ε₁ rises through zero with an ε₂ under 2, or under 5 if that zero is sharp. The strongest peak of energy loss can lie far higher.", "The remaining notes are on the crystal's structure and ground state.", "Without a U, r²SCAN can turn an insulating oxide or halide with moments into a metal.", "r²SCAN can give a metal moments that are too large, or that the real one lacks, and can choose the wrong order."], "caution": "The crystal's structure or ground state is in some doubt; see the notes after the results.", "structure": {"cell": {"a": 8.235}, "sites": [["K", "8c", 0.25, 0.25, 0.25], ["Li", "4a", 0, 0, 0], ["Cd", "4b", 0.5, 0.5, 0.5], ["F", "24e", 0.2427, 0, 0]], "relaxed_in": "r²SCAN", "starting_structure": "a calculated one from the Open Quantum Materials Database"}, "values": {"unscreened_plasma_energy_of_free_electrons_eV": 1.05, "lowest_plasmon_eV": 0.71, "interband_onset_eV": null, "width_of_clear_window_above_plasmon_eV": 0.16, "reflectance_percent": {"450 nm": 8, "550 nm": 7, "633 nm": 2, "650 nm": 1}, "permittivity_at_633_nm": {"ε1": 1.4, "ε2": 0.53}, "dip_in_reflectance": {"wavelength_nm": 650, "reflectance_percent": 1}, "interband_ε2": {"0.5 eV": 2.1, "0.75 eV": 0.2, "1 eV": 3.4, "1.25 eV": 6.7, "1.5 eV": 1.6, "2 eV": 0.67, "3 eV": 0.63, "5 eV": 0.0}, "colour_CIELAB": {"L*": 29, "a*": -3, "b*": -8, "C*": 9}, "sunlight_absorbed_by_an_opaque_piece_percent": 82, "daylight_through_a_10_nm_film_percent": 87, "absorption_of_a_small_sphere_in_water_um2_per_um3": {"400 to 700 nm": 13, "700 to 1350 nm": 17}, "mean_interband_ε2_from_800_to_2500_nm": 2.9}, "ground_state": {"method": "r²SCAN", "program": "dft", "energy_above_hull_meV_per_atom": 18, "magnetic_order": "ferromagnetic"}, "notes_on_the_results": {"notes": ["With the transitions between bands, the lowest plasmon lies at 0.71 eV, where the mean ε₁ rises through zero and ε₂, with the free electrons' part, is 0.55.", "Up to 8 eV, the mean ε₂ of the transitions between bands has local peaks of 7.7 at 1.2 eV and 1.5 at 2.8 eV. It is already over 1 at 0.3 eV, the lowest energy that is looked at, so no onset is given. But it falls under 1 higher up. Counting only energies below 5 eV, it stays there longest from 2.95 eV, and that stretch ends at 8.66 eV. It stays under 1 from the plasmon up to 0.87 eV, which is a clear window of 0.16 eV.", "Between 0.5 and 5 eV, a small sphere of it in water absorbs with its most prominent peak at 0.58 eV, where its cross-section for each volume is 45 μm² per μm³ and ε is −3.4 + 1.4i. The sphere's plasmon needs ε₁ near −3.5 and a small ε₂.", "The remaining notes are on the crystal's structure and ground state.", "The Cd ions lie on a symmetry axis and, by a rough count from the net moment, may have their d level partly filled. Uniform strains that split it led to no clearly lower state, but no run started from a Jahn–Teller distortion that alternates from ion to ion. So r²SCAN could have missed a gap that needs such a distortion, or an order of the orbitals or charges."]}, "run_times": {"this_property": ["r²SCAN single point with independent-particle optics (10 atoms, 1,024 k-points, 86 bands, k·p interpolation between the k-points, spin-polarised): 86 s on 4 vCPUs (Intel Xeon)."]}}